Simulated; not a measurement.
{"formula": "Cu2GaAlS4", "space_group": "I-42m", "property": "band gap", "method": {"name": "HSE06, without phonons or spin–orbit coupling, but for the values that name the coupling", "program": "dft", "known_error": "In our tests on 80 compounds of Cu or Ag, HSE06 missed the measured gap by 0.35 eV on average, and was usually too narrow."}, "structure": {"cell": {"a": 5.249, "c": 10.704}, "sites": [["Cu", "4d", 0, 0.5, 0.25], ["Ga", "2a", 0, 0, 0], ["Al", "2b", 0, 0, 0.5], ["S", "8i", 0.2478, 0.2478, 0.3749]], "relaxed_in": "r²SCAN", "starting_structure": "a calculated one from the Alexandria database"}, "values": {"band_gap_eV": 2.17, "gap_type": "direct", "valence_top_at": "Γ", "conduction_bottom_at": "Γ", "least_direct_gap_eV": 2.17, "band_gap_with_spin_orbit_eV": 2.15}, "ground_state": {"method": "r²SCAN", "program": "dft", "energy_above_hull_meV_per_atom": 13, "band_gap_eV": 1.31, "magnetic_order": "none"}, "notes_on_the_results": {"notes": ["The gap with spin–orbit coupling is HSE06's, less the 0.02 eV that the coupling takes from the gap in r²SCAN on this structure.", "The remaining notes are on the crystal's structure and ground state.", "Another structure of this formula, one from the Materials Project in space group I-4, lies 11 meV per atom below the crystal."]}, "run_times": {"this_property": ["HSE06 single point with band energies (8 atoms, 5×5×5 k-mesh, bands at 2 k-points): 22 s on 16 vCPUs (AMD EPYC).", "r²SCAN+SOC single point with band energies (8 atoms, 75 k-points, with a search for the band edges over many further k-points): 14 s on 16 vCPUs (AMD EPYC).", "Together these used 9.6 vCPU-minutes.", "Of these, the runs added for a study of the band edges with spin–orbit coupling (methods run: r²SCAN+SOC) used 3.7 vCPU-minutes.", "A calculation may also rest on runs that weren't added for it."]}}